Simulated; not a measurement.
{"formula": "U2ZrS5", "space_group": "Pnma", "property": "electric field gradients and quadrupole couplings", "method": {"name": "r²SCAN", "program": "dft", "known_error": "In our tests on 74 crystals, none a known magnet or with a U, 83 quadrupole couplings lay typically 10% from the measured ones, but small ones can be far off, and in four salts with nearly degenerate d orbitals Fe's Mössbauer splittings were mostly 1.6 to 3 times too large."}, "notes": ["The gradients are for atoms at rest. Vzz is the tensor's principal value of largest size. A coupling is the size of eQVzz/h, for the isotope's tabulated quadrupole moment Q (Stone, IAEA, INDC(NDS)-0833, 2021). A site's number counts its element's sites in the structure's order.", "Spin–orbit coupling is left out, which can move the gradients at and beside U. In our tests it moved some heavy elements' by next to nothing, and Bi's in Bi₂Se₃ by over half.", "The gradients are those of the magnetic state, whose order, uneven filling of the orbitals or slight distortion can give a site a gradient or an asymmetry that the structure's symmetry forbids. Where it makes a site's atoms differ, the largest is given. An NQR line leaves out the hyperfine field of that order, which would split it.", "The remaining notes are on the crystal's structure and ground state.", "A partly filled 5f shell has several states in r²SCAN, and a calculation can end in one that is up to 0.1 eV per atom above the lowest, with another gap and another ranking of the magnetic orders.", "The ground state's moments on uranium are the spins alone, without the orbital moments that spin–orbit coupling brings. The real moments on uranium, and their order, may be quite different, or they may vanish.", "r²SCAN puts the filled 5f levels of uranium too high and the empty ones too low, which can close a gap, and then makes its magnetic order unreliable.", "r²SCAN can give a metal moments that are too large, or that the real one lacks, and can choose the wrong order."], "caution": "Some of these results are doubtful; see the notes after them.", "values": {"sites": {"U": {"Vzz_1e21_V_per_m2": null}, "Zr": {"Vzz_1e21_V_per_m2": -5.02, "asymmetry": 0.7, "isotope": "91Zr", "quadrupole_coupling_size_MHz": 21.4, "highest_NQR_line_MHz": 5.94}, "S1": {"Vzz_1e21_V_per_m2": 1.74, "asymmetry": 0.92, "Vzz_axis": "along b", "isotope": "33S", "quadrupole_coupling_size_MHz": 2.91, "highest_NQR_line_MHz": 1.65}, "S2": {"Vzz_1e21_V_per_m2": -1.35, "asymmetry": 0.95, "Vzz_axis": "at 48° to its shortest bond (to Zr)", "isotope": "33S", "quadrupole_coupling_size_MHz": 2.26, "highest_NQR_line_MHz": 1.29}, "S3": {"Vzz_1e21_V_per_m2": -0.62, "asymmetry": 0.74, "Vzz_axis": "along b", "isotope": "33S", "quadrupole_coupling_size_MHz": 1.04, "highest_NQR_line_MHz": 0.563}, "S4": {"Vzz_1e21_V_per_m2": 2.24, "asymmetry": 0.46, "Vzz_axis": "at 87° to its shortest bond (to Zr)", "isotope": "33S", "quadrupole_coupling_size_MHz": 3.76, "highest_NQR_line_MHz": 1.95}}}, "structure": {"cell": {"a": 11.658, "b": 7.863, "c": 7.397}, "sites": [["U", "8d", 0.1783, 0.0006, 0.03], ["Zr", "4c", 0.4945, 0.25, 0.0766], ["S", "4c", 0.2075, 0.25, 0.3167], ["S", "4c", 0.3168, 0.25, 0.8401], ["S", "4c", 0.4973, 0.25, 0.4463], ["S", "8d", 0.0885, 0.0367, 0.6647]], "relaxed_in": "r²SCAN", "starting_structure": "a calculated one from the Materials Project"}, "ground_state": {"method": "r²SCAN", "program": "dft", "energy_above_hull_meV_per_atom": 0, "magnetic_order": "ferromagnetic", "kind_of_order_is_decided_in_this_method": false}, "notes_on_the_results": {"notes": ["In 10²¹ V/m², Vzz comes out as +12.7 (asymmetry 0.09) at U. That isn't given as a value, since the f shell may be partly filled, and this calculation can't be relied on for which of its orbitals are filled.", "By Löwdin's projections, S1's p orbital along the axis of Vzz holds 1.51 electrons, and the two across it 1.54 each on average; S2's p orbital along the axis of Vzz holds 1.56 electrons, and the two across it 1.53 each on average; S4's p orbital along the axis of Vzz holds 1.53 electrons, and the two across it 1.56 each on average. These counts move charge from anions to cations, so they compare only between sites with like neighbours, and to about 0.03 electron. In our tests an imbalance of under 0.2 electron followed the gradient poorly.", "At Zr, a coarser mesh of k-points may change the gradient by up to a quarter, or by 0.04 × 10²¹ V/m² where it is small.", "Where the asymmetry is near 1, Vzz's sign and axis say little.", "The remaining notes are on the crystal's structure and ground state.", "The magnetic order is undecided, since the lowest states are too close to rank with confidence.", "The ground state's bands, in r²SCAN, touch or overlap only slightly, and that functional can close a real gap.", "Spin–orbit coupling takes the ground state's density of states at the Fermi level from 0.09 to 0.14 per eV per atom."]}, "run_times": {"this_property": ["r²SCAN single point with electric field gradients, 2 runs (32 atoms, spin-polarised): 3.6 min (90 k-points) and 4.7 min (150 k-points) on 16 vCPUs (AMD EPYC).", "r²SCAN single point (32 atoms, 160 k-points, spin-polarised): 6.7 min on 16 vCPUs (AMD EPYC).", "Together these used 4.0 vCPU-hours."]}}